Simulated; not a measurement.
{"formula": "Y10Sn3As3", "space_group": "P-62m", "property": "optical response and colour of a metal", "method": {"name": "r²SCAN", "program": "dft", "known_error": "In our tests on 21 metals, its reflectance near 633 nm missed the measured one by 4 percentage points in the median, but by 19 to 28 in copper, TiN and AuAl₂, and in an earlier test by 38 in VN."}, "notes": ["The spectrum is that of independent particles, without local fields or spin–orbit coupling. The free electrons' damping isn't calculated, but taken as 0.1 eV. The transitions between bands are smeared by 0.1 eV, and their lifetimes, which would smooth peaks and dips, are left out.", "A reflectance is a flat surface's at normal incidence, and the colour is that of its mirror reflection in daylight. They and ε are means over polarisations. The film is free-standing and has that mean ε, and the sunlight is AM1.5G. The sphere is far smaller than the wavelength, and a value for a range is a mean over photon energy.", "The lowest plasmon is taken as the first energy at which ε₁ rises through zero with an ε₂ under 2, or under 5 if that zero is sharp. The strongest peak of energy loss can lie far higher. Over 8 eV ε₁ often grazes zero, so the plasmon can be many eV wide, and another zero could have counted. Its energy hasn't been tested against measurement."], "structure": {"cell": {"a": 8.734, "c": 6.385}, "sites": [["Y", "3f", 0.2433, 0, 0], ["Y", "3g", 0.7547, 0, 0.5], ["Y", "4h", "1/3", "2/3", 0.2579], ["Sn", "3f", 0.6065, 0, 0], ["As", "3g", 0.3836, 0, 0.5]], "relaxed_in": "r²SCAN", "starting_structure": "a guess, made by putting other elements into a structure that a learned potential had relaxed, and scaling its cell"}, "values": {"unscreened_plasma_energy_of_free_electrons_eV": 1.88, "least_unscreened_plasma_energy_over_polarisations_eV": 1.78, "polarisation_of_plasmon_and_onset": "along c", "lowest_plasmon_eV": 14.52, "interband_onset_eV": null, "reflectance_percent": {"450 nm": 42, "550 nm": 43, "633 nm": 45, "650 nm": 45}, "permittivity_at_633_nm": {"ε1": 5.3, "ε2": 16}, "interband_ε2": {"0.5 eV": 44, "0.75 eV": 25, "1 eV": 16, "1.25 eV": 10, "1.5 eV": 15, "2 eV": 15, "3 eV": 13, "5 eV": 9.6}, "colour_CIELAB": {"L*": 71, "a*": 3, "b*": 1, "C*": 3}, "sunlight_absorbed_by_an_opaque_piece_percent": 55, "daylight_through_a_10_nm_film_percent": 33, "width_of_hyperbolic_range_eV": 0.0, "absorption_of_a_small_sphere_in_water_um2_per_um3": {"400 to 700 nm": 15, "700 to 1350 nm": 6.2}, "mean_interband_ε2_from_800_to_2500_nm": 19}, "ground_state": {"method": "r²SCAN", "program": "dft", "energy_above_hull_meV_per_atom": 86, "magnetic_order": "none"}, "notes_on_the_results": {"notes": ["The free electrons' plasma energy is 1.88 eV (1.8 across c and 2.1 along c). The plasmon is given for light polarised along c, where the crystal conducts best. That polarisation's ε₁ first rises through zero at 0.67 eV, but with an ε₂ of 15 that is too damped to count as a plasmon. The lowest zero that is sharp, or has little loss, is the plasmon at 14.52 eV.", "Up to 8 eV, the mean ε₂ of the transitions between bands has local peaks of 17 at 1.8 eV and 10 at 4.8 eV. For light polarised along c, the ε₂ of the transitions between bands is already over 1 at 0.3 eV, the lowest energy that is looked at, so no onset is given. A clear window, in which it stays under 1 just above the plasmon, is looked for only where the plasmon lies under 5 eV.", "At 633 nm, depending on the polarisation, it reflects 43% across c and 50% along c, a contrast of 7 points.", "The absorption of a small sphere of it in water has no strong, clear peak between 0.5 and 5 eV, but rises to 50 μm² per μm³ by 5 eV. The sphere's plasmon needs ε₁ near −3.5 and a small ε₂.", "From 3.09 eV to 4.49 eV, ε₁ is negative for one polarisation and positive for another, and that is the widest of several such stretches. But to count as hyperbolic it has to be larger in size than ε₂ in both, and no such range is 0.05 eV wide. Within that stretch it comes nearest at 3.48 eV, where ε is 2.6 + 9.5i across c and −3.3 + 12i along c."]}, "run_times": {"this_property": ["r²SCAN single point with independent-particle optics (16 atoms, 175 k-points, 266 bands, k·p interpolation between the k-points): 6.3 min on 4 vCPUs (Intel Xeon)."]}}